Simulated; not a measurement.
{"formula": "CoAl6", "space_group": "Cmcm", "property": "surface energy and work function", "of": {"face": "(1 1 1)", "termination": "Al, with Al at 0.18 Å, Al at 0.38 Å and Al at 0.46 Å beneath it as cut"}, "method": {"name": "r²SCAN on a slab", "program": "dft", "known_error": "In our r²SCAN tests, work functions were 0.2 eV too low on average and up to 0.7 (37 faces of 16 crystals), and five elements' mean surface energies within 21% of measurement; compounds' are untested."}, "notes": ["The slab has no spin, so any moment that Co would take up at the face is left out.", "The surface stress is rough: in our test on one face of a metal, it went from 0.8 to 1.9 N/m with the mesh and the thickness.", "The cut breaks 32.9 Al–Al (2.55 to 2.92 Å) and 8.2 Co–Al (2.50 to 2.56 Å) bonds per nm², for the two new faces together.", "The slab is bare and stoichiometric. A learned potential (PET-OMat) chose its cut and starting positions, from which r²SCAN relaxed it. A reconstruction may have been missed, and no other thickness was tried.", "The remaining notes are on the crystal's structure and ground state.", "r²SCAN puts the magnetic metals Cr, Fe and Co too low in energy beside many of their compounds, so one that has been made can seem unstable, most of all where that element is among its competing phases."], "values": {"surface_energy_J_per_m2": 0.96, "work_function_eV": 4.16, "tensile_surface_stress_averaged_over_directions_N_per_m": 2.8, "outer_atoms_move_out_from_slab_middle_A": {"Al": -0.17}}, "structure": {"cell": {"a": 7.394, "b": 6.383, "c": 8.694}, "sites": [["Co", "4c", 0, 0.0365, 0.25], ["Al", "8e", 0.1792, 0, 0], ["Al", "8f", 0, 0.3538, 0.0997], ["Al", "8g", 0.1814, 0.7055, 0.25]], "relaxed_in": "r²SCAN", "starting_structure": "a calculated one from the Alexandria database", "slab": {"atoms": 42, "thickness_A": 12.7, "surface_cell": {"a": 4.88, "b": 9.97, "gamma": 85.9}}}, "ground_state": {"method": "r²SCAN", "program": "dft", "energy_above_hull_meV_per_atom": 59, "magnetic_order": "none"}, "run_times": {"this_property": ["The learned potential PET-OMat, first guess at the structure, which DFT may not use (14 atoms): 10 s on 4 vCPUs (Intel Xeon).", "The learned potential PET-OMat, screening and relaxations of candidate slabs, 3 runs (at most 112 atoms): from 69 s (1 face) to 3.8 min (12 faces) on 16 vCPUs, summing to 6.8 min.", "r²SCAN relaxation in a fixed cell (42 atoms, 32 k-points, cell with vacuum, 5 steps): 4 s on one H100 GPU.", "r²SCAN single point, 3 runs: from 13 s (14 atoms, 1,176 k-points) to 41 s (42 atoms, 72 k-points, cell with vacuum) on 16 vCPUs (AMD EPYC), summing to 74 s.", "r²SCAN relaxation in a fixed cell, 3 runs (cell with vacuum): from 26 s (28 atoms, 64 k-points, 4 steps) to 33 s (56 atoms, 30 k-points, 5 steps) on 16 vCPUs (AMD EPYC), summing to 90 s.", "r²SCAN single point, 5 runs: from 13 s (14 atoms, 1,152 k-points) to 44 s (56 atoms, 72 k-points, cell with vacuum) on 16 vCPUs (AMD EPYC), summing to 2.6 min.", "Together these used 3.3 vCPU-hours and 4 s of an H100.", "These runs were for 4 cuts of its faces together."]}}